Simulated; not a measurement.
{"formula": "Sr4Hf3SnO12", "space_group": "P-1", "property": "Mössbauer parameters", "of": {"nucleus": "119Sn"}, "method": {"name": "r²SCAN", "program": "dft", "known_error": "In our tests its isomer shifts missed 27 measured ones by 0.12 mm/s on average, and its splittings were typically a quarter off, and too large for tin(II)."}, "notes": ["The parameters are for atoms at rest. Velocities are for the γ ray of 23.87 keV. The splitting has the sign of eQVzz, for the excited level's tabulated quadrupole moment Q of −132 mb (Stone, IAEA, INDC(NDS)-0833, 2021).", "The isomer shift is against CaSnO₃ or SnO₂, from the density at the nucleus by a straight line that is fitted to the measured shifts of 27 sites. How well it ranks similar crystals hasn't been tested.", "Spin–orbit coupling is left out, which can move the gradients at and beside Hf and Sn. In our tests it moved some heavy elements' by next to nothing, and Bi's in Bi₂Se₃ by over half.", "The remaining notes are on the crystal's structure and ground state.", "The gap in r²SCAN is typically 20 to 30% too narrow, by our tests."], "structure": {"cell": {"a": 5.757, "b": 5.779, "c": 8.146, "alpha": 90.03, "beta": 90.02, "gamma": 90.03}, "sites": [["Sr", "2i", 0.0061, 0.5249, 0.2511], ["Sr", "2i", 0.4955, 0.0256, 0.2514], ["Hf", "1a", 0, 0, 0], ["Hf", "1b", 0, 0, 0.5], ["Hf", "1e", 0.5, 0.5, 0], ["Sn", "1h", 0.5, 0.5, 0.5], ["O", "2i", 0.0668, 0.0145, 0.7498], ["O", "2i", 0.215, 0.285, 0.035], ["O", "2i", 0.2227, 0.2787, 0.4638], ["O", "2i", 0.2792, 0.7775, 0.4647], ["O", "2i", 0.2851, 0.7848, 0.0346], ["O", "2i", 0.4323, 0.5134, 0.749]], "relaxed_in": "r²SCAN", "starting_structure": "a guess, made by putting other elements into another crystal's structure, and relaxing or resizing it with learned potentials"}, "values": {"sites": {"Sn": {"isomer_shift_mm_per_s": 0.04, "quadrupole_splitting_mm_per_s": -0.07, "Vzz_1e21_V_per_m2": 0.83, "asymmetry": 0.54, "Vzz_axis": "at 53° to its shortest bond (to O)"}}}, "ground_state": {"method": "r²SCAN", "program": "dft", "energy_above_hull_meV_per_atom": 0, "magnetic_order": "none"}, "notes_on_the_results": {"notes": ["By Löwdin's projections, Sn's valence shell holds 0.75 s and 1.50 p electrons, of which the p orbital along the axis of Vzz holds 0.50 electrons, and the two across it 0.50 each on average. These counts move charge from anions to cations, so they compare only between sites with like neighbours, and to about 0.03 electron. In our tests an imbalance of under 0.2 electron followed the gradient poorly. In a few test crystals an s electron was worth about +3.6 mm/s of shift, and a p electron −0.4."]}, "run_times": {"this_property": ["r²SCAN single point with electric field gradients (20 atoms, 150 k-points): 14 s on 16 vCPUs (AMD EPYC).", "r²SCAN single point (20 atoms, 150 k-points): 22 s on 16 vCPUs (AMD EPYC).", "Together these used 9.6 vCPU-minutes."]}}